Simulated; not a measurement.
{"series": "Selective deposition: each inhibitor on bare NiAl(110)", "what_changes": "the inhibitor", "about": "These values are gathered from the members' own records, and the series may have further members that aren't given here. A pair of members is compared in the methods that have both. The methods disagree on it if two put it in opposite orders, each by more than any stated margin, and it's otherwise too close to tell if one is within that margin. Signs are counted likewise. A percentage is null where the mean size is within the margin. Agreement between methods doesn't show that they're right.", "quantities": [{"quantity": "the whole molecule's adsorption energy, in eV", "methods_and_checks": ["Plane-wave PAW DFT on slabs in the DFT code. Learned potentials proposed the structures, r²SCAN+rVV10 converged them, and any other method is a single point on those. Energies have no zero-point terms. The fastest of the searched reactions is taken for each member, by transition-state theory at 250 °C and 10 Pa, so its sort can change along the series. No rate can exceed the gas's collisions with a site. A star marks what is bound to the surface, and an amorphous face is one small patch, whose sites may not be typical. A product can fall back until its by-product leaves, or until a further step uses it up, which is assumed to take a second. An H atom that splits off an arriving molecule on a metal is assumed not to return. This method's transition states missed our check against measurements: r²SCAN+rVV10 put 18 of 19, mostly of small molecules on silicon and metals, lower against the gas than experiments do, and was off by 0.38 eV on average (76% of their mean size, or 3.7 decades in a rate at 250 °C), and rev-vdW-DF2 by 0.30 eV (59%). A second check judged r²SCAN+rVV10's mean errors by pass marks that we fixed beforehand. Its measurements are mostly of small molecules, and its desorptions mostly of weakly bound ones, near 200 K. The 55 free-energy barriers to desorption from metals were 22% off, mostly too high, which passes, but is no better than guessing one value for all (rev-vdW-DF2 was 30% off, mostly too low, and misses). Without Au and Ag r²SCAN+rVV10's error is 32%, which would miss. The 31 on bare oxides and graphite were 18% off, which passes (rev-vdW-DF2 was 29% off, and misses). The 20 prefactors of desorption were 1.5 decades off, mostly too high, which only just passes, but is no better than guessing one value for all. The 16 free-energy barriers to a first reaction on metals were 26% off, mostly too low, which misses (rev-vdW-DF2 was 26% off, mostly too low, and misses). The 14 free-energy barriers to a layer's decomposition on metals were 51% off, mostly too high, which misses, and is no better than guessing one value for all (rev-vdW-DF2 was 50% off, and misses). The worst was four times too high, in a perfect layer that left its fragments no free site, and 3 more layers gave no value. The 10 chances that a precursor reacts at a collision were 4.2 decades off, too high in 8, which misses, and is no better than guessing one value for all (rev-vdW-DF2 was 4.0 decades off, too high in 8, and misses). About half of those references are our estimates from the dose that saturates a face, whereas the calculation is for its best site. The 12 chances that H₂ or CH₄ reacts at a collision with a metal were 1.6 decades off, too high in 12, which passes (rev-vdW-DF2 was 1.0 decades off, too high in 10, and passes). The 43 full layers' densities were 27% off, which misses. On metals the outcome was right for 42 of 43 molecules that react on heating, and 18 of 27 that leave whole, which misses. Another 5 of its slowest cases hadn't ended. No rate was checked for a precursor of Mo, Ru or Hf, on a native oxide, or for any precursor on a layer. These are calculated steps on ideal slabs, and no forecast of whether or where a film grows, even where the methods agree. A rule that we built on such steps called 22 of 50 published cases of selective deposition rightly (44%), where always saying “no selectivity” gets 25."], "members": [{"member": "BuSH [butanethiol]", "r²SCAN+rVV10": -0.97, "rev-vdW-DF2": -0.83, "optB88-vdW": -0.86}, {"member": "aniline", "r²SCAN+rVV10": -1.09, "rev-vdW-DF2": -0.98, "optB88-vdW": -1.07}], "agreement": {"margin": 0.03, "all methods": {"on_each_member's_sign": {"agree": 2, "disagree": 0}, "on_each_pair's_order": {"agree": 1, "disagree": 0}}, "rev-vdW-DF2 against r²SCAN+rVV10": {"on_each_member's_sign": {"agree": 2, "disagree": 0}, "on_each_pair's_order": {"agree": 1, "disagree": 0}, "mean_difference": 0.125, "mean_absolute_difference_as_percent_of_the_mean_size": 12.1, "mean_absolute_difference_in_changes_between_members_as_percent_of_their_mean_size": 25.0}, "optB88-vdW against r²SCAN+rVV10": {"on_each_member's_sign": {"agree": 2, "disagree": 0}, "on_each_pair's_order": {"agree": 1, "disagree": 0}, "mean_difference": 0.065, "mean_absolute_difference_as_percent_of_the_mean_size": 6.3, "mean_absolute_difference_in_changes_between_members_as_percent_of_their_mean_size": 75.0}}}, {"quantity": "the energy of the fastest reaction's top, from the reactants, in eV", "methods_and_checks": ["Plane-wave PAW DFT on slabs in the DFT code. Learned potentials proposed the structures, r²SCAN+rVV10 converged them, and any other method is a single point on those. Energies have no zero-point terms. The fastest of the searched reactions is taken for each member, by transition-state theory at 250 °C and 10 Pa, so its sort can change along the series. No rate can exceed the gas's collisions with a site. A star marks what is bound to the surface, and an amorphous face is one small patch, whose sites may not be typical. A product can fall back until its by-product leaves, or until a further step uses it up, which is assumed to take a second. An H atom that splits off an arriving molecule on a metal is assumed not to return. This method's transition states missed our check against measurements: r²SCAN+rVV10 put 18 of 19, mostly of small molecules on silicon and metals, lower against the gas than experiments do, and was off by 0.38 eV on average (76% of their mean size, or 3.7 decades in a rate at 250 °C), and rev-vdW-DF2 by 0.30 eV (59%). A second check judged r²SCAN+rVV10's mean errors by pass marks that we fixed beforehand. Its measurements are mostly of small molecules, and its desorptions mostly of weakly bound ones, near 200 K. The 55 free-energy barriers to desorption from metals were 22% off, mostly too high, which passes, but is no better than guessing one value for all (rev-vdW-DF2 was 30% off, mostly too low, and misses). Without Au and Ag r²SCAN+rVV10's error is 32%, which would miss. The 31 on bare oxides and graphite were 18% off, which passes (rev-vdW-DF2 was 29% off, and misses). The 20 prefactors of desorption were 1.5 decades off, mostly too high, which only just passes, but is no better than guessing one value for all. The 16 free-energy barriers to a first reaction on metals were 26% off, mostly too low, which misses (rev-vdW-DF2 was 26% off, mostly too low, and misses). The 14 free-energy barriers to a layer's decomposition on metals were 51% off, mostly too high, which misses, and is no better than guessing one value for all (rev-vdW-DF2 was 50% off, and misses). The worst was four times too high, in a perfect layer that left its fragments no free site, and 3 more layers gave no value. The 10 chances that a precursor reacts at a collision were 4.2 decades off, too high in 8, which misses, and is no better than guessing one value for all (rev-vdW-DF2 was 4.0 decades off, too high in 8, and misses). About half of those references are our estimates from the dose that saturates a face, whereas the calculation is for its best site. The 12 chances that H₂ or CH₄ reacts at a collision with a metal were 1.6 decades off, too high in 12, which passes (rev-vdW-DF2 was 1.0 decades off, too high in 10, and passes). The 43 full layers' densities were 27% off, which misses. On metals the outcome was right for 42 of 43 molecules that react on heating, and 18 of 27 that leave whole, which misses. Another 5 of its slowest cases hadn't ended. No rate was checked for a precursor of Mo, Ru or Hf, on a native oxide, or for any precursor on a layer. These are calculated steps on ideal slabs, and no forecast of whether or where a film grows, even where the methods agree. A rule that we built on such steps called 22 of 50 published cases of selective deposition rightly (44%), where always saying “no selectivity” gets 25."], "members": [{"member": "BuSH [butanethiol]", "note": "BuSH → SBu* + H*, by S–H scission. Its top has no imaginary vibration among the atoms that were moved, so it's very flat, or needs more of the face to move.", "r²SCAN+rVV10": -0.72, "rev-vdW-DF2": -0.58, "optB88-vdW": -0.59}, {"member": "aniline", "note": "aniline → NHPh* + H*, by N–H scission.", "r²SCAN+rVV10": -0.02, "rev-vdW-DF2": 0.05, "optB88-vdW": -0.01}], "agreement": {"margin": 0.03, "all methods": {"on_each_member's_sign": {"agree": 1, "disagree": 0, "too_close_to_tell": 1}, "on_each_pair's_order": {"agree": 1, "disagree": 0}}, "rev-vdW-DF2 against r²SCAN+rVV10": {"on_each_member's_sign": {"agree": 1, "disagree": 0, "too_close_to_tell": 1}, "on_each_pair's_order": {"agree": 1, "disagree": 0}, "mean_difference": 0.105, "mean_absolute_difference_as_percent_of_the_mean_size": 28.4, "mean_absolute_difference_in_changes_between_members_as_percent_of_their_mean_size": 10.0}, "optB88-vdW against r²SCAN+rVV10": {"on_each_member's_sign": {"agree": 1, "disagree": 0, "too_close_to_tell": 1}, "on_each_pair's_order": {"agree": 1, "disagree": 0}, "mean_difference": 0.07, "mean_absolute_difference_as_percent_of_the_mean_size": 18.9, "mean_absolute_difference_in_changes_between_members_as_percent_of_their_mean_size": 17.1}}}, {"quantity": "the fastest reaction's barrier from the bound molecule, in eV", "methods_and_checks": ["Plane-wave PAW DFT on slabs in the DFT code. Learned potentials proposed the structures, r²SCAN+rVV10 converged them, and any other method is a single point on those. Energies have no zero-point terms. The fastest of the searched reactions is taken for each member, by transition-state theory at 250 °C and 10 Pa, so its sort can change along the series. No rate can exceed the gas's collisions with a site. A star marks what is bound to the surface, and an amorphous face is one small patch, whose sites may not be typical. A product can fall back until its by-product leaves, or until a further step uses it up, which is assumed to take a second. An H atom that splits off an arriving molecule on a metal is assumed not to return. This method's transition states missed our check against measurements: r²SCAN+rVV10 put 18 of 19, mostly of small molecules on silicon and metals, lower against the gas than experiments do, and was off by 0.38 eV on average (76% of their mean size, or 3.7 decades in a rate at 250 °C), and rev-vdW-DF2 by 0.30 eV (59%). A second check judged r²SCAN+rVV10's mean errors by pass marks that we fixed beforehand. Its measurements are mostly of small molecules, and its desorptions mostly of weakly bound ones, near 200 K. The 55 free-energy barriers to desorption from metals were 22% off, mostly too high, which passes, but is no better than guessing one value for all (rev-vdW-DF2 was 30% off, mostly too low, and misses). Without Au and Ag r²SCAN+rVV10's error is 32%, which would miss. The 31 on bare oxides and graphite were 18% off, which passes (rev-vdW-DF2 was 29% off, and misses). The 20 prefactors of desorption were 1.5 decades off, mostly too high, which only just passes, but is no better than guessing one value for all. The 16 free-energy barriers to a first reaction on metals were 26% off, mostly too low, which misses (rev-vdW-DF2 was 26% off, mostly too low, and misses). The 14 free-energy barriers to a layer's decomposition on metals were 51% off, mostly too high, which misses, and is no better than guessing one value for all (rev-vdW-DF2 was 50% off, and misses). The worst was four times too high, in a perfect layer that left its fragments no free site, and 3 more layers gave no value. The 10 chances that a precursor reacts at a collision were 4.2 decades off, too high in 8, which misses, and is no better than guessing one value for all (rev-vdW-DF2 was 4.0 decades off, too high in 8, and misses). About half of those references are our estimates from the dose that saturates a face, whereas the calculation is for its best site. The 12 chances that H₂ or CH₄ reacts at a collision with a metal were 1.6 decades off, too high in 12, which passes (rev-vdW-DF2 was 1.0 decades off, too high in 10, and passes). The 43 full layers' densities were 27% off, which misses. On metals the outcome was right for 42 of 43 molecules that react on heating, and 18 of 27 that leave whole, which misses. Another 5 of its slowest cases hadn't ended. No rate was checked for a precursor of Mo, Ru or Hf, on a native oxide, or for any precursor on a layer. These are calculated steps on ideal slabs, and no forecast of whether or where a film grows, even where the methods agree. A rule that we built on such steps called 22 of 50 published cases of selective deposition rightly (44%), where always saying “no selectivity” gets 25."], "members": [{"member": "BuSH [butanethiol]", "note": "BuSH → SBu* + H*, by S–H scission. Its top has no imaginary vibration among the atoms that were moved, so it's very flat, or needs more of the face to move.", "r²SCAN+rVV10": 0.25, "rev-vdW-DF2": 0.24, "optB88-vdW": 0.27}, {"member": "aniline", "note": "aniline → NHPh* + H*, by N–H scission.", "r²SCAN+rVV10": 1.08, "rev-vdW-DF2": 1.03, "optB88-vdW": 1.07}], "agreement": {"margin": 0.03, "all methods": {"on_each_member's_sign": {"agree": 2, "disagree": 0}, "on_each_pair's_order": {"agree": 1, "disagree": 0}}, "rev-vdW-DF2 against r²SCAN+rVV10": {"on_each_member's_sign": {"agree": 2, "disagree": 0}, "on_each_pair's_order": {"agree": 1, "disagree": 0}, "mean_difference": -0.03, "mean_absolute_difference_as_percent_of_the_mean_size": 4.5, "mean_absolute_difference_in_changes_between_members_as_percent_of_their_mean_size": 4.8}, "optB88-vdW against r²SCAN+rVV10": {"on_each_member's_sign": {"agree": 2, "disagree": 0}, "on_each_pair's_order": {"agree": 1, "disagree": 0}, "mean_difference": 0.005, "mean_absolute_difference_as_percent_of_the_mean_size": 2.3, "mean_absolute_difference_in_changes_between_members_as_percent_of_their_mean_size": 3.6}}}, {"quantity": "the fastest reaction's effective free-energy barrier G at 250 °C and 10 Pa, in eV, such that its rate for a site is (kT/h) exp(−G/kT)", "methods_and_checks": ["Plane-wave PAW DFT on slabs in the DFT code. Learned potentials proposed the structures, r²SCAN+rVV10 converged them, and any other method is a single point on those. Energies have no zero-point terms. The fastest of the searched reactions is taken for each member, by transition-state theory at 250 °C and 10 Pa, so its sort can change along the series. No rate can exceed the gas's collisions with a site. A star marks what is bound to the surface, and an amorphous face is one small patch, whose sites may not be typical. A product can fall back until its by-product leaves, or until a further step uses it up, which is assumed to take a second. An H atom that splits off an arriving molecule on a metal is assumed not to return. This method's transition states missed our check against measurements: r²SCAN+rVV10 put 18 of 19, mostly of small molecules on silicon and metals, lower against the gas than experiments do, and was off by 0.38 eV on average (76% of their mean size, or 3.7 decades in a rate at 250 °C), and rev-vdW-DF2 by 0.30 eV (59%). A second check judged r²SCAN+rVV10's mean errors by pass marks that we fixed beforehand. Its measurements are mostly of small molecules, and its desorptions mostly of weakly bound ones, near 200 K. The 55 free-energy barriers to desorption from metals were 22% off, mostly too high, which passes, but is no better than guessing one value for all (rev-vdW-DF2 was 30% off, mostly too low, and misses). Without Au and Ag r²SCAN+rVV10's error is 32%, which would miss. The 31 on bare oxides and graphite were 18% off, which passes (rev-vdW-DF2 was 29% off, and misses). The 20 prefactors of desorption were 1.5 decades off, mostly too high, which only just passes, but is no better than guessing one value for all. The 16 free-energy barriers to a first reaction on metals were 26% off, mostly too low, which misses (rev-vdW-DF2 was 26% off, mostly too low, and misses). The 14 free-energy barriers to a layer's decomposition on metals were 51% off, mostly too high, which misses, and is no better than guessing one value for all (rev-vdW-DF2 was 50% off, and misses). The worst was four times too high, in a perfect layer that left its fragments no free site, and 3 more layers gave no value. The 10 chances that a precursor reacts at a collision were 4.2 decades off, too high in 8, which misses, and is no better than guessing one value for all (rev-vdW-DF2 was 4.0 decades off, too high in 8, and misses). About half of those references are our estimates from the dose that saturates a face, whereas the calculation is for its best site. The 12 chances that H₂ or CH₄ reacts at a collision with a metal were 1.6 decades off, too high in 12, which passes (rev-vdW-DF2 was 1.0 decades off, too high in 10, and passes). The 43 full layers' densities were 27% off, which misses. On metals the outcome was right for 42 of 43 molecules that react on heating, and 18 of 27 that leave whole, which misses. Another 5 of its slowest cases hadn't ended. No rate was checked for a precursor of Mo, Ru or Hf, on a native oxide, or for any precursor on a layer. These are calculated steps on ideal slabs, and no forecast of whether or where a film grows, even where the methods agree. A rule that we built on such steps called 22 of 50 published cases of selective deposition rightly (44%), where always saying “no selectivity” gets 25."], "members": [{"member": "BuSH [butanethiol]", "note": "BuSH → SBu* + H*, by S–H scission. Its top has no imaginary vibration among the atoms that were moved, so it's very flat, or needs more of the face to move. In r²SCAN+rVV10 that rate is 10^4.4 s⁻¹.", "r²SCAN+rVV10": 0.9, "rev-vdW-DF2": 0.92, "optB88-vdW": 0.92}, {"member": "aniline", "note": "aniline → NHPh* + H*, by N–H scission. In r²SCAN+rVV10 that rate is 10^0.9 s⁻¹. By r²SCAN+rVV10 at 250 °C its H could return within a second, so its rate holds only if that H is carried off.", "r²SCAN+rVV10": 1.26, "rev-vdW-DF2": 1.33, "optB88-vdW": 1.27}], "agreement": {"margin": 0.05, "all methods": {"on_each_member's_sign": {"agree": 2, "disagree": 0}, "on_each_pair's_order": {"agree": 1, "disagree": 0}}, "rev-vdW-DF2 against r²SCAN+rVV10": {"on_each_member's_sign": {"agree": 2, "disagree": 0}, "on_each_pair's_order": {"agree": 1, "disagree": 0}, "mean_difference": 0.045, "mean_absolute_difference_as_percent_of_the_mean_size": 4.2, "mean_absolute_difference_in_changes_between_members_as_percent_of_their_mean_size": 13.9}, "optB88-vdW against r²SCAN+rVV10": {"on_each_member's_sign": {"agree": 2, "disagree": 0}, "on_each_pair's_order": {"agree": 1, "disagree": 0}, "mean_difference": 0.015, "mean_absolute_difference_as_percent_of_the_mean_size": 1.4, "mean_absolute_difference_in_changes_between_members_as_percent_of_their_mean_size": 2.8}}}]}